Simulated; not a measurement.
{"formula": "Al", "space_group": "P6_3/mmc", "property": "lattice thermal conductivity", "of": {"temperature_K": 600}, "method": {"name": "the phonons' Boltzmann equation with three-phonon, four-phonon and isotope scattering but none by electrons, and wave-like tunnelling between branches, on forces from r²SCAN", "program": "The DFT code, phono3py 4.13 and FourPhonon 1.3, with our own scripts for the force constants", "known_error": "In our tests near 300 K, some in PBEsol, crystals that were too anharmonic for this method or had imaginary modes came out at 0.3 to 4 times the measured value."}, "notes": ["In r²SCAN the crystal has no gap, or one of under 0.1 eV. Heat that electrons carry, which is most of a good metal's, is left out, and so is their scattering of phonons. In our test, InAs, InSb and black phosphorus, whose calculated gaps are under 0.1 eV, came within 13% of their measured conductivities. Cu, TiC and θ-TaN came within 15% of the lattice's part in published calculations that have that scattering, but W was 4 times as high. Al was about 2 to 3.5 times as high as published even without it. TiN, HfN, TaC and NbC, which were checked for their high values, were 4 to 9 times as high as published lattice parts.", "The supercells' electrons are smeared by 0.2 eV, which weakens any anomaly that comes from the Fermi surface.", "Wavevectors q are in the reciprocal axes of the conventional cell."], "caution": "Some of these results are doubtful; see the notes after them.", "values": {"conductivity_W_per_m_K": null}, "structure": {"cell": {"a": 2.818, "c": 4.658}, "sites": [["Al", "2c", "1/3", "2/3", 0.25]], "relaxed_in": "r²SCAN", "starting_structure": "a calculated one from the Materials Cloud three-dimensional crystals database, as copied in the data set Massive Atomic Diversity"}, "ground_state": {"method": "r²SCAN", "program": "dft", "energy_above_hull_meV_per_atom": 39, "magnetic_order": "none"}, "notes_on_the_results": {"notes": ["The conductivity isn't settled, since in displacements as large as thermal motion's at 600 K the cubic forces are 30.0% of the harmonic ones, and we trust force constants of the lattice at rest only up to 30%. Its phonons' widths are on average 5.6% of their frequencies. The fitted force constants give no imaginary phonon.", "The solution itself came to 4.86 W/(m K), as a mean over directions. That and the figures below may be far off, and count as no values. In our tests, crystals that were too anharmonic mostly came out at 0.4 to 0.9 times their measured conductivities, but CuI at 4 times. The force constants were fitted to the forces in 76 randomly displaced supercells.", "By direction, the solution came to 5.09 W/(m K) in the plane of a and b, and 4.42 along c.", "The heat capacity is 2.52 MJ/(m³ K). In displacements as large as classical thermal motion's, the cubic forces are 30% of the harmonic ones. The strongest bonds set that figure, which says little of a loosely held atom. Over all the modes, most of which carry little heat, the phonons' widths are on average 5.6% of their frequencies. Four-phonon collisions make 22% of the scattering of those that carry the heat.", "Half of the heat is carried by phonons below 175 cm⁻¹, and nine tenths below 256, in a spectrum that reaches 341. Half is carried by free paths of over 2.7 nm, in modes that hold 13% of the heat capacity. Half is carried by phonons that are faster than 3.4 km/s, and half by those that live longer than 0.67 ps. These medians follow whichever modes still carry the heat, so more scattering can raise them.", "By frequency, in steps of 50 cm⁻¹ from zero, the shares of the heat are 10, 13, 15, 25, 25 and 10%, with 2% above 300. By branch, counted from the lowest at each wavevector, they are 16, 22, 26, 18, 15 and 3%.", "These are the 8 modes with the largest shares of the heat on this mesh of 10,935 wavevectors, each with its number of equivalent wavevectors, its frequency, speed and lifetime, and their joint share: branch 3 at q = (1/27, 0, 0), ×6, 35 cm⁻¹, 6.9 km/s, 14 ps, 1.9%; branch 3 at q = (1/27, 0, 1/15), ×12, 44 cm⁻¹, 6.4 km/s, 8.2 ps, 1.6%; branch 3 at q = (0, 0, 1/15), ×2, 34 cm⁻¹, 7.2 km/s, 22 ps, 1.1%; branch 2 at q = (1/27, 0, 1/15), ×12, 27 cm⁻¹, 4.0 km/s, 10 ps, 0.8%; branch 3 at q = (1/27, 1/27, 1/15), ×12, 65 cm⁻¹, 6.7 km/s, 4.2 ps, 0.7%; branch 3 at q = (2/27, 1/27, 1/15), ×24, 96 cm⁻¹, 6.8 km/s, 1.9 ps, 0.6%; branch 3 at q = (1/27, 0, 2/15), ×12, 73 cm⁻¹, 7.0 km/s, 3.3 ps, 0.6%; branch 3 at q = (2/27, 0, 1/15), ×12, 74 cm⁻¹, 6.8 km/s, 3.4 ps, 0.6%. The modes nearest Γ also stand for the longer waves that the mesh misses, so their shares, and those of the lowest frequencies, depend on the mesh. The four-phonon rates are sampled at random, so the lifetime and share of a mode that is scattered mostly that way can be far off.", "It would be 42% higher without four-phonon scattering, the same with one isotope of each element, and 14% lower by relaxation times, which treat every collision as resisting the flow. Tunnelling between modes gives 4% of it, or 0.20 W/(m K), which is left out of the shares of the heat above. Our own correction for the longest sound waves, which phono3py's mesh samples poorly, gives 3% of the conductivity. In grains of 100 nm, whose walls scatter every phonon, it is 4.53 W/(m K), or 93% as much. Of the heat in those grains, tunnelling aside, half is carried below 180 cm⁻¹ and nine tenths below 257, and the lowest three branches carry 62%. With the bulk crystal's tunnelling, the conductivity within such a grain is 4.75 W/(m K) along a, 4.75 along b and 4.09 along c. Tunnelling isn't calculated again for the mean values without four-phonon scattering, with one isotope of each element and in grains, but is held at 0.20 W/(m K).", "By the fitted force constants, the lowest optical mode at Γ is 161 cm⁻¹, moving the atoms mostly perpendicular to c; and the lowest mode of the waves that double the cell, at A, is 97 cm⁻¹, moving the atoms mostly perpendicular to c.", "At 600 K its phonons are strongly damped. Heat then also shifts their frequencies, which is left out, and can change the value by a third or more.", "A separate calculation of its harmonic spectrum, by frozen waves, found no imaginary mode at its own wavevectors.", "The remaining notes are on the crystal's structure and ground state.", "Another structure of this formula, a measured one (COD 9012002) in space group Fm-3m, lies 38 meV per atom below the crystal."]}, "run_times": {"this_property": ["Drawing of randomly displaced supercells: 1 s on 4 vCPUs (AMD EPYC).", "r²SCAN single point, 80 runs: from 5 s (20 atoms, 120 k-points) to 15 s (28 atoms, 128 k-points) on 16 vCPUs (AMD EPYC), summing to 13 min.", "phono3py and FourPhonon, phonon Boltzmann transport with three-phonon scattering and randomly sampled four-phonon processes, after a fit of force constants to given forces (2 atoms, 10,935 three-phonon q-points): 6.0 min on 16 vCPUs (AMD EPYC).", "Together these used 5.1 vCPU-hours."]}}